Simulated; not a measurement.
{"material": "amorphous SiO₂/largely crystalline HfO₂ with an oxide layer of Lu", "family": "dipole layers between amorphous silica and largely crystalline hafnia", "design": {"dopant": "Lu", "codopant": null, "share": 50}, "added_cations_1e14_per_cm2": {"Lu": 7.26}, "method": "Learned potentials made this structure. NEP89 quenched the two films, and PET-MAD relaxed them, and then, with every mass set to 25 u, melted the middle of the stack at 5000 K, held it at 3200 K for 4.5 ps, cooled it to 1400 K in 9 ps and then to 100 K, and relaxed it. r²SCAN at 500 eV (PAW, Γ point, dipole correction) then relaxed it for up to 12 steps, towards 0.12 eV/Å. Atoms tagged 0 stayed where the potentials put them, and those tagged 2 moved as one body. The undoped stacks' and crystalline oxides' values were calculated beforehand in the DFT code, with the same PAW files. A threshold shift is the vacuum step of a blank, which is the same stack with a layer of HfO₂, less this stack's.", "check_against_measurements": "This method missed its check: for six elements, differences between mean shifts were 0.32 V off, where 0.25 was allowed and predicting no change gives 0.44. That supports a large change's direction, and not its size. The other quantities are unchecked. No measured shift was compared for Lu.", "limits": "There is no silicon channel, gate metal or fixed charge, and the layer was put at the interface by hand. The potentials have no explicit long-range electrostatics. PET-MAD's energies favour large dipoles more than r²SCAN's do, so it probably exaggerates differences between layers. The slab's free faces can set its gap. The melt's height is fixed by an assumed volume for each oxide, which the added thickness mostly repeats.", "note": "This is one small glass. Its step scatters from glass to glass by 0.6 to 1.2 V, depending on the layer, so only the mean of many is a prediction. A state's shares are as the DFT code divides it among the atoms, and another division would give other shares.", "zero_of_the_shifts": "The blank only adds HfO₂ to HfO₂, which should shift nothing, yet its vacuum step lies 0.26 ± 0.05 V from that of the stack with no layer, for an unknown cause. So the zero of these shifts is unsure by about that much, and those from the blank were mostly more negative than the measured ones. This layer's mean shift is negative from the blank and positive from the stack with no layer, so the calculation doesn't show which way it moves a threshold.", "threshold_shift_of_all_cells_V": {"mean": -0.252, "standard_error": 0.076, "cells": 128, "mean_from_the_stack_with_no_layer": 0.013}, "r2SCAN": {"vacuum_step_hafnia_less_silica_eV": -1.276, "slab_gap_eV": 4.281, "highest_filled_state_shares": {"O": 0.86, "Si": 0.01, "Hf": 0.01, "Lu": 0.12}, "lowest_empty_state_shares": {"O": 0.4, "Si": 0.0, "Hf": 0.6, "Lu": 0.01}, "threshold_shift_V": -0.351, "largest_force_left_eV_per_angstrom": 0.107, "dopants": {"Lu": {"effective_coordination_number": 5.4, "oxygen_bond_angstrom": 2.204, "share_of_its_oxygens_on_Si": 0.71, "share_of_its_oxygens_on_Hf": 0.47}}, "Si_O_Si_bridges": 36, "oxygens_on_one_Si": 24, "O_O_bonds": 0}, "structure_from_the_learned_potentials": {"cell_angstrom": [10.5, 10.5, 29.0], "elements": "O O O Si O Si Si Si O O O O O O Si O Si Si O O O O O O Si O Si O O Si Si Si O Si O O O Si Si O O O O O O O O Si O O O Si O Si O O O O O O Si O Si O Si O Si O Si O Si O O O O O O O Hf O O O O O O Hf Hf Hf O Hf O Hf O O Hf O O O O O O O O O O Hf O O Hf O O O O Hf O Hf Hf O O O O Hf O Hf O O Hf O O O Hf Hf O O Hf Hf Hf Hf O Hf Hf O O Hf O O Lu Lu O O O Lu O Lu O O O O Lu O Lu Lu Lu O", "tags": "10100011111111100111100011000101010111110011101110101110000000100111000011211211212212221111122212121121122211221111222221211221111121222221222111111111111111111111", "positions_angstrom": [[5.308, 8.166, 11.375], [4.009, 0.845, 5.726], [9.232, 3.537, 12.897], [4.506, 9.771, 5.841], [3.148, 3.468, 6.193], [2.521, 4.906, 6.79], [3.339, 5.051, 9.739], [8.285, 3.062, 8.962], [7.499, 1.508, 12.768], [3.546, 4.083, 15.631], [7.772, 2.065, 18.105], [7.645, 9.469, 11.853], [1.864, 5.125, 10.312], [1.587, 6.776, 12.354], [6.172, 0.957, 13.55], [4.399, 2.02, 8.086], [7.486, 9.611, 6.032], [5.224, 2.597, 9.351], [9.375, 7.656, 16.251], [1.007, 0.004, 14.612], [9.285, 7.723, 12.847], [7.993, 0.663, 5.891], [10.472, 0.589, 6.276], [8.596, 8.468, 5.618], [6.142, 9.608, 11.334], [6.995, 6.243, 10.813], [9.773, 7.464, 6.174], [3.448, 8.718, 5.13], [9.188, 4.302, 8.303], [1.204, 10.476, 12.962], [3.411, 1.947, 6.788], [9.18, 8.956, 11.805], [0.634, 7.739, 5.284], [8.9, 3.278, 18.162], [2.069, 1.305, 7.447], [1.136, 7.658, 9.886], [1.824, 7.92, 15.58], [5.191, 7.227, 15.018], [2.258, 4.02, 14.604], [6.638, 3.213, 8.771], [2.666, 6.396, 6.082], [0.243, 10.16, 8.671], [9.315, 8.635, 10.215], [4.108, 3.67, 10.1], [1.281, 2.787, 15.025], [9.349, 5.873, 6.101], [6.0, 9.871, 9.744], [0.929, 6.34, 10.925], [9.967, 5.774, 11.026], [8.902, 1.745, 8.169], [5.396, 10.41, 12.515], [9.834, 4.478, 6.815], [4.201, 6.189, 10.557], [7.964, 2.908, 12.12], [8.434, 2.852, 10.553], [1.863, 9.152, 6.97], [10.144, 7.732, 7.751], [6.03, 9.548, 5.259], [9.42, 3.087, 6.01], [0.948, 4.583, 6.964], [9.185, 1.55, 6.569], [3.348, 5.159, 8.147], [5.681, 6.902, 10.327], [7.209, 9.273, 7.595], [2.166, 7.961, 5.856], [6.81, 4.032, 12.43], [10.492, 8.561, 9.114], [5.008, 2.088, 13.622], [1.078, 0.036, 7.331], [4.611, 9.432, 7.439], [5.838, 8.989, 8.393], [5.655, 7.423, 8.782], [2.882, 7.862, 19.369], [6.261, 4.608, 15.766], [1.716, 4.329, 23.818], [5.937, 10.372, 17.878], [8.417, 9.557, 18.505], [4.155, 0.82, 23.868], [2.856, 9.604, 15.132], [8.493, 6.679, 18.522], [1.752, 2.582, 21.861], [1.111, 5.177, 14.721], [1.715, 0.829, 23.814], [6.968, 7.823, 23.819], [0.592, 0.758, 20.265], [5.593, 4.323, 22.345], [0.345, 4.326, 22.342], [8.261, 6.072, 23.442], [0.819, 4.369, 20.172], [6.508, 2.679, 19.63], [4.311, 6.575, 16.246], [1.808, 9.574, 19.742], [8.203, 4.019, 19.483], [4.158, 4.322, 23.869], [5.593, 0.821, 22.346], [9.406, 0.825, 23.87], [10.346, 2.59, 18.322], [1.754, 9.574, 21.86], [9.38, 1.629, 15.905], [9.409, 4.324, 23.868], [4.951, 6.298, 13.681], [3.573, 9.23, 17.089], [9.724, 2.577, 22.052], [2.42, 9.336, 13.007], [4.436, 8.547, 14.43], [8.259, 9.572, 23.444], [9.729, 9.577, 22.055], [4.476, 2.572, 22.055], [6.735, 9.598, 19.541], [3.203, 5.462, 18.393], [7.003, 6.074, 21.859], [9.727, 6.074, 22.049], [6.677, 7.461, 15.523], [4.692, 4.582, 17.227], [6.115, 7.774, 20.092], [1.721, 6.146, 19.705], [8.258, 2.574, 23.445], [4.478, 9.571, 22.052], [7.004, 9.568, 21.861], [6.968, 4.326, 23.815], [1.717, 7.823, 23.812], [4.072, 0.795, 17.748], [1.754, 6.071, 21.856], [7.83, 6.06, 16.406], [0.403, 7.828, 20.178], [4.478, 6.072, 22.052], [0.342, 0.827, 22.345], [3.149, 0.896, 15.96], [0.806, 9.636, 17.959], [3.32, 0.282, 19.508], [9.909, 8.1, 18.111], [1.362, 2.478, 19.65], [9.409, 7.822, 23.865], [8.916, 4.295, 16.914], [0.345, 7.823, 22.34], [5.596, 7.821, 22.345], [3.009, 6.071, 23.441], [3.008, 2.573, 23.444], [4.158, 7.821, 23.869], [7.075, 5.954, 19.716], [3.009, 9.57, 23.443], [7.001, 2.572, 21.862], [6.965, 0.822, 23.815], [2.814, 7.403, 17.308], [6.003, 0.851, 20.273], [5.29, 1.674, 10.628], [3.645, 2.211, 11.958], [9.768, 3.611, 14.921], [0.925, 6.671, 17.921], [6.236, 5.693, 17.958], [6.56, 0.414, 14.989], [5.273, 4.191, 13.97], [2.387, 2.167, 18.035], [3.525, 7.559, 12.564], [8.823, 5.637, 14.614], [1.867, 1.233, 12.254], [5.087, 2.713, 18.111], [3.074, 3.93, 13.178], [8.391, 5.728, 12.324], [10.313, 10.034, 12.246], [7.797, 0.412, 16.645], [0.934, 1.317, 16.488], [0.096, 7.043, 14.508], [5.723, 4.407, 20.256]]}, "structure_after_r2SCAN": {"cell_angstrom": [10.5, 10.5, 29.0], "elements": "O O O Si O Si Si Si O O O O O O Si O Si Si O O O O O O Si O Si O O Si Si Si O Si O O O Si Si O O O O O O O O Si O O O Si O Si O O O O O O Si O Si O Si O Si O Si O Si O O O O O O O Hf O O O O O O Hf Hf Hf O Hf O Hf O O Hf O O O O O O O O O O Hf O O Hf O O O O Hf O Hf Hf O O O O Hf O Hf O O Hf O O O Hf Hf O O Hf Hf Hf Hf O Hf Hf O O Hf O O Lu Lu O O O Lu O Lu O O O O Lu O Lu Lu Lu O", "tags": "10100011111111100111100011000101010111110011101110101110000000100111000011211211212212221111122212121121122211221111222221211221111121222221222111111111111111111111", "positions_angstrom": [[5.372, 8.178, 11.363], [4.009, 0.845, 5.726], [9.292, 3.571, 12.824], [4.506, 9.771, 5.841], [3.148, 3.468, 6.193], [2.521, 4.906, 6.79], [3.358, 5.07, 9.738], [8.29, 3.064, 8.94], [7.548, 1.537, 12.742], [3.644, 4.184, 15.552], [7.907, 2.168, 17.966], [7.673, 9.549, 11.806], [1.891, 5.144, 10.322], [1.557, 6.839, 12.325], [6.206, 0.999, 13.495], [4.399, 2.02, 8.086], [7.486, 9.611, 6.032], [5.258, 2.621, 9.315], [9.498, 7.779, 16.105], [1.089, 0.045, 14.492], [9.3, 7.776, 12.777], [7.993, 0.663, 5.891], [10.472, 0.589, 6.276], [8.596, 8.468, 5.618], [6.162, 9.642, 11.304], [7.019, 6.224, 10.764], [9.773, 7.464, 6.174], [3.448, 8.718, 5.13], [9.188, 4.302, 8.303], [1.251, 10.527, 12.84], [3.411, 1.947, 6.788], [9.195, 9.008, 11.745], [0.634, 7.739, 5.284], [9.025, 3.384, 18.027], [2.069, 1.305, 7.447], [1.164, 7.683, 9.853], [1.974, 7.981, 15.407], [5.309, 7.31, 14.864], [2.363, 4.088, 14.527], [6.655, 3.242, 8.718], [2.666, 6.396, 6.082], [0.243, 10.16, 8.671], [9.299, 8.628, 10.17], [4.153, 3.701, 10.07], [1.404, 2.839, 14.923], [9.349, 5.873, 6.101], [5.974, 9.896, 9.722], [0.942, 6.37, 10.885], [9.982, 5.803, 10.943], [8.902, 1.745, 8.169], [5.417, 10.455, 12.475], [9.834, 4.478, 6.815], [4.214, 6.22, 10.546], [8.016, 2.927, 12.082], [8.447, 2.83, 10.518], [1.863, 9.152, 6.97], [10.144, 7.732, 7.751], [6.03, 9.548, 5.259], [9.42, 3.087, 6.01], [0.948, 4.583, 6.964], [9.185, 1.55, 6.569], [3.348, 5.159, 8.147], [5.708, 6.91, 10.321], [7.209, 9.273, 7.595], [2.166, 7.961, 5.856], [6.874, 4.058, 12.378], [10.496, 8.567, 9.098], [5.057, 2.14, 13.563], [1.078, 0.036, 7.331], [4.611, 9.432, 7.439], [5.838, 8.989, 8.393], [5.655, 7.423, 8.782], [3.027, 7.975, 19.212], [6.375, 4.69, 15.649], [1.905, 4.458, 23.658], [6.075, 10.465, 17.74], [8.556, 9.658, 18.357], [4.344, 0.949, 23.708], [2.972, 9.697, 14.97], [8.664, 6.783, 18.382], [1.94, 2.712, 21.701], [1.215, 5.239, 14.644], [1.904, 0.958, 23.654], [7.157, 7.953, 23.659], [0.772, 0.883, 20.109], [5.782, 4.453, 22.185], [0.533, 4.455, 22.183], [8.45, 6.202, 23.283], [0.969, 4.498, 20.032], [6.636, 2.796, 19.469], [4.466, 6.678, 16.124], [1.964, 9.693, 19.575], [8.339, 4.139, 19.334], [4.347, 4.451, 23.709], [5.781, 0.951, 22.186], [9.594, 0.954, 23.71], [10.477, 2.71, 18.19], [1.942, 9.703, 21.7], [9.497, 1.709, 15.782], [9.597, 4.453, 23.708], [5.031, 6.343, 13.566], [3.694, 9.335, 16.918], [9.913, 2.706, 21.893], [2.487, 9.408, 12.844], [4.531, 8.613, 14.278], [8.448, 9.701, 23.284], [9.918, 9.706, 21.895], [4.665, 2.701, 21.895], [6.879, 9.716, 19.395], [3.341, 5.569, 18.263], [7.192, 6.204, 21.699], [9.916, 6.204, 21.889], [6.812, 7.534, 15.322], [4.837, 4.696, 17.11], [6.278, 7.896, 19.951], [1.867, 6.266, 19.543], [8.447, 2.703, 23.285], [4.666, 9.7, 21.892], [7.193, 9.698, 21.702], [7.156, 4.455, 23.655], [1.906, 7.952, 23.652], [4.212, 0.889, 17.566], [1.942, 6.2, 21.696], [7.968, 6.178, 16.271], [0.556, 7.964, 20.02], [4.667, 6.201, 21.892], [0.53, 0.957, 22.185], [3.276, 0.989, 15.784], [0.956, 9.759, 17.785], [3.516, 0.334, 19.331], [10.053, 8.208, 17.95], [1.498, 2.611, 19.49], [9.598, 7.952, 23.705], [9.029, 4.395, 16.779], [0.533, 7.952, 22.18], [5.785, 7.951, 22.185], [3.197, 6.2, 23.281], [3.196, 2.703, 23.284], [4.346, 7.95, 23.709], [7.224, 6.077, 19.556], [3.198, 9.7, 23.283], [7.19, 2.702, 21.702], [7.153, 0.952, 23.655], [2.955, 7.507, 17.151], [6.174, 0.974, 20.125], [5.354, 1.71, 10.596], [3.682, 2.257, 11.893], [9.897, 3.692, 14.821], [1.068, 6.783, 17.765], [6.383, 5.845, 17.808], [6.585, 0.455, 14.935], [5.349, 4.245, 13.886], [2.52, 2.229, 17.897], [3.544, 7.576, 12.491], [8.952, 5.708, 14.509], [1.882, 1.308, 12.149], [5.22, 2.818, 17.968], [3.163, 4.007, 13.095], [8.437, 5.76, 12.275], [10.355, 10.072, 12.144], [7.929, 0.489, 16.516], [1.038, 1.351, 16.377], [0.223, 7.116, 14.357], [5.872, 4.534, 20.098]]}, "run_times": ["melt and quench of 2 cells with the learned potential PET-MAD, 64 runs (164 atoms): 2,737 to 4,659 s each on 4 vCPUs (AMD EPYC, Intel Xeon).", "r²SCAN relaxation, 128 runs (164 atoms): 130 to 1,307 s each on 16 vCPUs (AMD EPYC, Intel Xeon).", "HSE06 single point, 4 runs (164 atoms): 473 to 563 s each on 16 vCPUs (AMD EPYC)."]}